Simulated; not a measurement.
{"formula": "BaMg2IrGa", "space_group": "P4/mmm", "property": "Mössbauer parameters", "of": {"nucleus": "193Ir"}, "method": {"name": "r²SCAN", "program": "our DFT code", "known_error": "In our tests its isomer shifts missed 7 measured ones by 0.12 mm/s on average, of a range of 2.5, but none was in an alloy."}, "notes": ["The parameters are for atoms at rest. They are calculated with harder PAW data than usual. Velocities are for the γ ray of 73 keV. The splitting has the sign of eQVzz, for the ground level's tabulated quadrupole moment Q of +751 mb (Stone, IAEA, INDC(NDS)-0833, 2021).", "The hyperfine field rests on the calculated magnetic order, leaves out its orbital and dipolar parts, which can be as large, and isn't given as a value. It has hardly been tested at this nucleus, and may be several times off.", "The isomer shift is against Ir metal, from the density at the nucleus by a straight line that is fitted to the measured shifts of 7 sites. So few sites make the known error itself unsure, and five of them are complex ions, which we calculated in salts of our own choice. We have compared this nucleus's splitting with measurement in only one oxide, where they agreed.", "Spin–orbit coupling is left out, which can move the gradients at and beside Ir. In our tests it moved some heavy elements' by next to nothing, and Bi's in Bi₂Se₃ by over half.", "The gradients are those of the magnetic state, whose order, uneven filling of the orbitals or slight distortion can give a site a gradient or an asymmetry that the structure's symmetry forbids.", "In our repeats, our DFT code's and VASP's largest splittings of this nucleus differed by over a quarter in 8 of 34 crystals."], "caution": "The crystal's structure or ground state is in some doubt; see the notes after the results.", "structure": {"cell": {"a": 5.087, "c": 4.859}, "sites": [["Ba", "1a", 0, 0, 0], ["Mg", "2e", 0, 0.5, 0.5], ["Ir", "1d", 0.5, 0.5, 0.5], ["Ga", "1c", 0.5, 0.5, 0]], "relaxed_in": "r²SCAN", "starting_structure": "a calculated one from the Open Quantum Materials Database"}, "values": {"sites": {"Ir": {"isomer_shift_mm_per_s": 0.52, "contact_hyperfine_field_T": null}}}, "ground_state": {"method": "r²SCAN", "program": "our DFT code", "energy_above_hull_meV_per_atom": 0, "magnetic_order": "ferromagnetic", "kind_of_order_is_decided_in_this_method": false}, "notes_on_the_results": {"notes": ["At Ir the calculation gives a contact hyperfine field of +0.2 T, counted as positive along the crystal's net spin moment.", "By Löwdin's projections, Ir's d orbitals hold 8.46 electrons, and dxy + dx²−y² − (dxz + dyz)/2 − dz² is +0.33, with z along the axis of Vzz. These counts move charge from anions to cations, so they compare only between sites with like neighbours, and to about 0.03 electron. A positive imbalance makes Vzz more positive, but uneven p orbitals, which aren't counted, often outweigh it.", "The remaining notes are on the crystal's structure and ground state.", "The magnetic order is undecided, since a rougher run with opposed spins, which are slight within the atomic spheres, ended near or below parallel spins and wasn't followed up. DFT often gives a metal weak moments that the real one lacks, so this one's may not be real."]}, "run_times": {"this_property": ["Our DFT code, r²SCAN single point with electric field gradients (5 atoms, 3,168 k-points, spin-polarised, 800 eV cutoff): 74 s on 16 vCPUs (AMD EPYC).", "Our DFT code, r²SCAN single point with electric field gradients (5 atoms, 1,458 k-points, spin-polarised, 800 eV cutoff): 2.0 min on 4 vCPUs (AMD EPYC).", "Our DFT code, r²SCAN single point (5 atoms, 686 k-points, spin-polarised): 25 s on 4 vCPUs (AMD EPYC).", "Together these used 29 vCPU-minutes."]}}